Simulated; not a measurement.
{"formula": "LaCrMnC2", "space_group": "I-4m2", "property": "plasma frequency and Fermi velocity", "method": {"name": "r²SCAN", "program": "The DFT code and BoltzTraP2 26.3.1", "known_error": "In our tests on 28 metals, its plasma frequencies missed the measured ones by 13% in the median and were mostly too high, most of all in the magnets Fe and FeSn, at 1.7 and 2.6 times the measured."}, "notes": ["BoltzTraP2 interpolated the bands from 264 irreducible k-points. The sums over the Fermi surface are at 300 K, without spin–orbit coupling. The plasma frequency is Drude's, unscreened. All electrons are taken to have one mean free path λ, which isn't calculated. Correlations that make electrons heavier are left out.", "These are the figures of the magnetic order that is given, and can change much with that order.", "The remaining notes are on the crystal's structure and ground state.", "r²SCAN puts the magnetic metals Cr, Fe and Co too low in energy beside many of their compounds, so one that has been made can seem unstable, most of all where that element is among its competing phases.", "r²SCAN can give a metal moments that are too large, or that the real one lacks, and can choose the wrong order."], "caution": "The crystal's structure or ground state is in some doubt; see the notes after the results.", "structure": {"cell": {"a": 3.436, "c": 11.14}, "sites": [["La", "2a", 0, 0, 0], ["Cr", "2c", 0, 0.5, 0.25], ["Mn", "2d", 0, 0.5, 0.75], ["C", "4e", 0, 0, 0.3474]], "relaxed_in": "r²SCAN", "starting_structure": "a calculated one from the Alexandria database"}, "values": {"plasma_frequency_eV": 2.94, "rms_fermi_velocity_1e5_m_per_s": 3.48, "resistivity_times_mean_free_path_1e-16_ohm_m2": 20.9, "lowest_plasma_frequency_eV": 1.64, "highest_plasma_frequency_eV": 3.41, "resistivity_times_mean_free_path_along_best_axis_1e-16_ohm_m2": 15.8, "resistivity_times_mean_free_path_along_worst_axis_1e-16_ohm_m2": 60.3, "spin_polarisation_of_current_percent": -25}, "ground_state": {"method": "r²SCAN", "program": "dft", "energy_above_hull_meV_per_atom": 92, "magnetic_order": "ferrimagnetic"}, "notes_on_the_results": {"notes": ["The plasma frequency is 3.41 eV in the ab plane and 1.64 along c, with a root mean square of 2.94.", "The resistivity times λ is 15.8 × 10⁻¹⁶ Ω m² in the ab plane and 60.3 along c, with a harmonic mean of 20.9.", "The mean plasma frequency is 1.80 eV for the majority spin and 2.32 eV for the minority spin, which add in squares. In these sums the two spins have 0.20 and 0.16 states per eV and atom, with root-mean-square velocities of 2.85 and 4.15 × 10⁵ m/s. With one relaxation time, the current's spin polarisation is 25%, in favour of the minority spin.", "The remaining notes are on the crystal's structure and ground state.", "Against the structure on which the magnetic orders were first compared, the lowest one's relaxation strains the crystal by up to 1.6% and shifts atoms by up to 0.07 Å."]}, "run_times": {"this_property": ["r²SCAN single point with band energies (5 atoms, 1,568 k-points, bands at 108 k-points, spin-polarised): 27 s on 4 vCPUs (AMD EPYC).", "r²SCAN single point with band energies, 2 runs (5 atoms, 1,568 k-points, spin-polarised): 15 s (bands at 264 k-points) and 17 s (bands at 320 k-points) on 16 vCPUs (AMD EPYC).", "BoltzTraP2, band interpolation and Boltzmann transport, 2 runs (5 atoms, 7 bands): 7 s (108 irreducible k-points) and 8 s (264 irreducible k-points) on 4 vCPUs (AMD EPYC).", "Together these used 11 vCPU-minutes."]}}